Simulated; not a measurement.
{"formula": "Au4InSnBi2", "space_group": "Imma", "property": "relaxed structure and formation energy", "method": {"name": "r²SCAN", "program": "dft", "known_error": "On compounds other than oxides and halides in our tests, it missed measured formation enthalpies by 0.06 eV per atom and volumes by 1.6% on average. Its competing phases and elements may have used any of our builds. Put on one zero, their energies agreed within 0.13 meV per atom in nine of ten, but about one magnetic run in fifty ended in another state."}, "notes": ["A learned potential took the relaxation's first steps, and DFT finished it. No distortion of lower symmetry was looked for, except any that an order of spins or orbitals brings, so the crystal may be unstable against one.", "The values with spin–orbit coupling rest on a further run, with no atom moved. All the others leave it out. In our tests on four compounds of Pb, formation energies lay 0.12 eV per atom below measured enthalpies on average without the coupling, and 0.03 below with it.", "The hull is built from a list of measured and predicted phases of these elements, in the same method. Most of those were relaxed by a learned potential and then loosely by DFT, which in a few left the potential's cell as it was.", "In our tests the cohesive energies of 22 transition metals missed by 0.4 eV per atom on average, and a compound carries its elements' errors in proportion.", "Without spin–orbit coupling, which lowers free atoms of Tl, Pb, Bi and Po, the cohesive energy is too high.", "The states at the Fermi level are averaged over about 0.1 eV.", "A label such as Au1 counts that element's sites, in the structure's order.", "Our list of phases has no other structure of this formula, so none was compared.", "r²SCAN puts grey tin, the reference for Sn, about 0.1 eV per atom too far below white tin, the metal (against the real difference in Mehl et al., arXiv:2010.07168). So a metal's formation energy can be about 0.1 eV too high for each Sn atom, as our fit to measured intermetallics also finds, with a wide scatter. That changes its energy above the hull only where elemental Sn is a competing phase."], "structure": {"cell": {"a": 8.037, "b": 8.307, "c": 11.573}, "sites": [["Au", "8h", 0, 0.011, 0.2438], ["Au", "8i", 0.2375, 0.25, 0.0051], ["In", "4c", 0.25, 0.25, 0.25], ["Sn", "4a", 0, 0, 0], ["Bi", "4b", 0, 0, 0.5], ["Bi", "4d", 0.25, 0.25, 0.75]], "relaxed_in": "r²SCAN", "before_relaxation": {"source": "a calculated one from the Alexandria database", "space_group": "Imma", "cell": {"a": 7.938, "b": 8.557, "c": 11.702}, "sites": [["Au", "8h", 0, 0.0096, 0.2439], ["Au", "8i", 0.2374, 0.25, 0.0047], ["In", "4c", 0.25, 0.25, 0.25], ["Sn", "4a", 0, 0, 0], ["Bi", "4b", 0, 0, 0.5], ["Bi", "4d", 0.25, 0.25, 0.75]]}}, "values": {"formation_energy_eV_per_atom": -0.06, "energy_above_hull_meV_per_atom": 55, "cohesive_energy_eV_per_atom": 3.05, "band_gap_eV": 0.0, "states_at_fermi_level_per_eV_per_atom": 0.42, "unenhanced_sommerfeld_coefficient_mJ_per_K2_per_mol_of_atoms": 0.99, "density_g_per_cm3": 12.37, "volume_Å3_per_atom": 24.15, "magnetic_order": "none", "formation_energy_with_spin_orbit_eV_per_atom": -0.034, "band_gap_with_spin_orbit_eV": 0.0, "states_at_fermi_level_with_spin_orbit_per_eV_per_atom": 0.45, "dimensions_of_bonding": 3, "is_polar": false, "nearest_neighbours_Å": {"Au–Sn": 2.82, "Au–In": 2.83, "Au–Bi": 2.95}, "neighbours": {"Au1": "1 Sn at 2.82 Å, 2 In at 2.83 Å and 3 Bi (2 at 2.96 and 1 at 2.97 Å)", "Au2": "2 Sn at 2.82 Å, 1 In at 2.84 Å and 3 Bi (1 at 2.95 and 2 at 2.96 Å)", "In": "6 Au (4 at 2.83 and 2 at 2.84 Å) [octahedron]", "Sn": "6 Au at 2.82 Å [octahedron, angles 85 to 95°]", "Bi1": "6 Au (4 at 2.96 and 2 at 2.97 Å) [octahedron]", "Bi2": "6 Au (2 at 2.95 and 4 at 2.96 Å) [octahedron, angles 86 to 94°]"}, "shortest_distances_of_other_pairs_Å": {"Au–Au": 3.82}, "lowest_mixture_of_other_formulas": [{"formula": "Au3SnBi2", "space_group": "Cmcm", "share_of_atoms": 0.5, "formation_energy_eV_per_atom": -0.056, "structure_is_from": "Alexandria"}, {"formula": "Au2InBi", "space_group": "Pmmn", "share_of_atoms": 0.333, "formation_energy_eV_per_atom": -0.155, "structure_is_by_analogy": true}, {"formula": "Au2InSn", "space_group": "P2_1/m", "share_of_atoms": 0.167, "formation_energy_eV_per_atom": -0.214, "structure_is_from": "Alexandria"}], "energy_above_that_mixture_meV_per_atom": 55}, "notes_on_the_results": {"notes": ["The formation energy is relative to fcc Au, tetragonal In, grey Sn and rhombohedral Bi.", "No lower state came from starting with parallel or opposed spins."]}, "run_times": {"relaxation_and_ground_state": ["The learned potential PET-MAD, first guess at the structure, which DFT may not use (16 atoms): 8 s on 4 vCPUs (AMD EPYC).", "r²SCAN single point, 3 runs (16 atoms): from 27 s (3×3×3 k-mesh, spin-polarised) to 33 s (108 k-points, light settings) on 4 vCPUs (Intel Xeon), summing to 88 s.", "r²SCAN single point, 9 runs: from 12 s (16 atoms, 108 k-points, spin-polarised, light settings) to 89 s (32 atoms, 54 k-points, spin-polarised, light settings) on 16 vCPUs (Intel Xeon), summing to 4.2 min.", "r²SCAN relaxation, 2 runs (16 atoms): 19 s (5×5×5 k-mesh, 8 steps) and 59 s (6×6×6 k-mesh, 10 steps) on 16 vCPUs.", "r²SCAN single point with band energies (16 atoms, 5×5×5 k-mesh, bands at 95 k-points): 23 s on 16 vCPUs (AMD EPYC).", "r²SCAN single point with density of states (16 atoms, 48 k-points, 384-point k-mesh for the density of states): 15 s on 16 vCPUs (AMD EPYC).", "r²SCAN+SOC single point with density of states (16 atoms, 48 k-points, 384-point k-mesh for the density of states): 37 s on 16 vCPUs (AMD EPYC).", "Together these used 1.9 vCPU-hours."]}}